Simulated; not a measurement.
{"formula": "Ag14AuAs", "space_group": "Amm2", "property": "Mössbauer parameters", "of": {"nucleus": "197Au"}, "method": {"name": "r²SCAN", "program": "dft", "known_error": "Those of linear gold(I) were 11 to 38% too small, and those of square-planar gold(III) up to 1.9 mm/s off, most of all where the measured one is near zero."}, "notes": ["Spin–orbit coupling is left out, which can move the gradients at and beside Au. In our tests it moved some heavy elements' by next to nothing, and Bi's in Bi₂Se₃ by over half."], "structure": {"cell": {"a": 9.491, "b": 5.83, "c": 10.077}, "sites": [["Ag", "2a", 0, 0, 0], ["Ag", "2a", 0, 0, 0.5], ["Ag", "4c", 0.2481, 0, 0.1665], ["Ag", "4c", 0.2485, 0, 0.6672], ["Ag", "4d", 0, 0.2498, 0.2501], ["Ag", "4e", 0.5, 0.2499, 0.5816], ["Ag", "8f", 0.2482, 0.2493, 0.9175], ["Au", "2b", 0.5, 0, 0.8315], ["As", "2b", 0.5, 0, 0.3297]], "relaxed_in": "r²SCAN", "starting_structure": "a calculated one from the Alexandria database"}, "values": {"sites": {"Au": {"isomer_shift_mm_per_s": null, "quadrupole_splitting_mm_per_s": -0.65, "Vzz_1e21_V_per_m2": -6.02, "asymmetry": 0.33, "Vzz_axis": "along c"}}}, "ground_state": {"method": "r²SCAN", "program": "dft", "energy_above_hull_meV_per_atom": 39, "magnetic_order": "none"}, "notes_on_the_results": {"notes": ["The parameters are for atoms at rest. Velocities are for the γ ray of 77.3 keV. The splitting has the sign of eQVzz, for the ground level's tabulated quadrupole moment Q of +547 mb (Stone, IAEA, INDC(NDS)-0833, 2021).", "At Au the isomer shift comes out as +1.11 mm/s.", "At Au, a coarser mesh of k-points changes the quadrupole splitting by 0.08 mm/s.", "By Löwdin's projections in the DFT code, Au's d orbitals hold 9.77 electrons, and dxy + dx²−y² − (dxz + dyz)/2 − dz² is −0.02, with z along the axis of Vzz. These counts move charge from anions to cations, so they compare only between sites with like neighbours, and to about 0.03 electron. A positive imbalance makes Vzz more positive, but uneven p orbitals, which aren't counted, often outweigh it.", "The isomer shift is against a source in Pt, from the density at the nucleus by a straight line that is fitted to the measured shifts of 12 sites. It misses those by nearly a fifth of their range, so the shift isn't given as a value."]}, "run_times": {"this_property": ["r²SCAN single point with electric field gradients (16 atoms, 847 k-points): 88 s on 16 vCPUs (Intel Xeon).", "r²SCAN single point with electric field gradients on a coarser k-mesh as a check (16 atoms, 336 k-points): 92 s on 4 vCPUs (Intel Xeon).", "r²SCAN single point (16 atoms, 864 k-points): 44 s on 16 vCPUs (AMD EPYC).", "Together these used 41 vCPU-minutes."]}}